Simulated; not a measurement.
{"film": "Ru", "face": "Ru(10-11)", "precursor": "Ru(acac)2(CO)2", "co_reactants": ["H2"], "abbreviations": {"Hacac": "acetylacetone (enol), C5H8O2", "acac": "acetylacetonate, C5H7O2"}, "about": "A calculated cycle of thermal atomic layer deposition (ALD), in growth on one face of the film itself, so it says nothing of nucleation on another material. Its values are calculated, and use a measurement only where they say so. The precursor and the process may never have been tried, and volatility wasn't calculated. * marks an adsorbed species, (g) a gas and (s) a solid. Formulas show which atoms are joined, and no multiple bonds.", "caveat": "In rev-vdW-DF2's tests of this slab with Cl, CO and an adatom, a finer k-mesh than the energies' moved an energy of adsorption by up to 0.02 eV (1.0%), a wider cell (where the site was the same) by 0.008 eV (0.4%), and more held layers by 0.09 eV (4.8%), where the percentages are of those energies' mean size.", "series": ["Thermal ALD on Ru(10-11) with H2, in which the metal's precursor changes", "Thermal ALD on Ru(10-11) from Ru(acac)2(CO)2, in which the co-reactant changes", "Thermal ALD from Ru(acac)2(CO)2 and H2, in which the film or its face changes"], "conditions": "Ru(acac)2(CO)2 at 10 Pa for 2 s, then H2 at 100 Pa for 10 s, each followed by 5 s in vacuum.", "method": {"slab": "The slab was cut from the crystal at rev-vdW-DF2's lattice (a = 2.711, c = 4.276 Å), and is 6.5 Å thick, with its lowest 50% of atoms held. In rev-vdW-DF2 its surface energy is 10% above that of the lowest face that was tried, (0001).", "dft": "Plane-wave PAW DFT in our DFT code. Each adsorbed fragment and each step was calculated alone on a slab about 11 to 14 Å wide. Learned potentials proposed poses and paths, and rev-vdW-DF2 gave the structures and the adsorbates' harmonic vibrations. r²SCAN+rVV10, optB88-vdW and RPBE are single points on those. optB88-vdW is close kin to rev-vdW-DF2, so their agreement shows little. RPBE has no dispersion, and can leave a molecule unbound on those structures, which acts as a false barrier to its landing, so its kinetics means little for bulky precursors.", "network": "The steps were listed by rule: the loss of each ligand, the scissions of small fragments, chosen transfers of H and of ligands, and the ways to volatile products. A step outside that list may be faster. A metal complex or silane that any of our cycles doses is taken only in the pose in which it lands, even where a step makes it on the face. Some have a form that is lower by 0.2 to about 2 eV, so such a step can be far too slow. A larger ligand breaks down only by the one or two routes that a rough search with the learned potential PET-MAD found easiest, and takes H in one order. That choice matters: for one Ru precursor, adding other cycles' carbon fragments cut the growth 7 to 600 times, and the precursor's own deposition thousands of times.", "rates": "Harmonic transition-state theory, on the adsorbates' own modes less a saddle's lowest, with those under 50 cm⁻¹ raised to that, and ideal gases with their full entropy. There's no tunnelling, and equivalent paths count once. Diffusion and a molecule's landing in its adsorbed state are assumed to have no barrier. An atom joins or leaves a solid, with no barrier, as a bare adatom. On a flat face a lone one usually lies well above the solid, so the last ligand may leave more easily at a real step or island. A metal atom can also do so with one of the face's O, as at a kink, and in a further run with one halogen. Either can give etching, which may or may not be real. Where DFT's layers of a compound film's own elements, or of Al or Zn, gather into islands, atoms also pass straight between those and the solids, which can speed etching as well as growth, though a step's values are a lone adatom's. Other atoms first have to leave theirs.", "simulation": "Our own mean-field rate equations, with 15 sites a nm² and nothing fitted to measurements, ran from the clean face for up to 100 cycles. Residues can go on building up for thousands, so even a growth that isn't marked as still changing may later fall, or stop. By-products never return, one with a metal, Si or B but no C or H leaves no faster than its vapour pressure in that functional allows (where it isn't also a reactant, and the calculated solids and 100 Pa of O2 can make it up; RPBE's is often many powers of ten above the others', and can give false etching), and the face keeps its structure. In a cycle, residues stay on top and block the face, and a solid that their chemical potentials favour is only noted. The precursor was also run by itself, on the steps that all its cycles on this face share, and once more with its metal's carbides, nitrides, oxides and phosphides free to grow and one atomic layer of the film within reach. Any carbon of its own can also become graphite, with no barrier, in a third such run, and in no other. In those three its own O, and its N except on a nitride, are crowded as its other fragments are. No other solid has a surface of its own, so the model can miss the growth of an oxide that ends a real window. The cycles ended sooner only where they repeated exactly, or were very slow to integrate. Any others are marked as still changing if their deposit varied by over 5% plus 0.005 atoms a nm² in the last 30, unless they swing. A swing's mean can depend on the time steps. Bare foreign adatoms that are under 1e-20 a site name no solid, unless the face also holds islands of them, or bare carbon chains.", "crowding": "A fragment's binding weakens as in DFT's layers of it, or of one with the same two or more atoms other than H, and steeply beyond the densest, which a small cell can make too sharp for a large ligand. Any other, and NH3, is raised by the layer's spreading pressure times its van der Waals footprint, and if it's volatile by at most its binding. Any attraction in DFT's layers is left out, unless single atoms gather into islands. A gas with a calculated vapour pressure counts as volatile above 1e-4 Pa, a sharp switch that can itself start or stop the growth. Only this cycle's own layers lend their curves, so another cycle on this face may crowd the same fragment differently. A molecule that may lie on top of the layer takes almost no room, so one that evaporates slowly can pile up past a layer. A metal complex's saddle is raised as its reactants are, and any other by the mean of its two sides. There are no hydrogen bonds between unlike species, so NH3 and H2O are hindered too much. In 5678 of our rev-vdW-DF2 calculations of a fragment or a saddle in a layer of another, made after this rule was chosen, the mean rise was 0.52 eV, and 0.80 eV by this rule, whose mean error was 0.50 eV (77% of the rises' mean size). 40% of those layers were of O, CO, Cl or F, and 75% on pure metals. A full layer can jam, since a step's products need their whole size in it, which can give a false lack of growth. Growth can be very sensitive to those sizes: making one residue 7% smaller cut one cycle's a hundredfold, and giving fragments that differ only in H their own sizes, in place of one, moved some onsets by over 200 K, in several functionals alike. The model also assumes that H crowds only H, that bare metal atoms crowd only each other, that a co-reactant's own O, N, halogen, Si, B, Al or Zn species crowd only each other (but for O beside a halide or oxide precursor), and that all the rest crowd each other. In DFT's layers those groups do crowd each other. The assumption stands in for a real layer's defects and for reactions on top of it, so the groups' amounts can add up to more than a real face holds. One further run has a single group. Where a layer was calculated in two cells, and its lone fragment binds more strongly in the wider one than in the narrower, that gain is left out, as is any smaller repulsion."}, "checks_against_measurements": ["This model missed our pass mark against published processes (70% of each outcome right, and temperatures within 50 K, better than guessing their median and 75% in order). So did an earlier version, whose cases guided its changes. It ran at its own doses, on flat faces, and is fitted to no case, but wasn't built blind to any. Growth counted, self-limited or not, at any temperature that the paper tried, unless one foreign solid stayed favoured. The figures are rev-vdW-DF2's. Its new cases are too few for a pass. Of 6 processes that grew the metal, it grew it in 3, but all of those are just old cases with one more dose. In 6 that grew an oxide or a nitride, it grew no metal, but nothing else either. For 7 precursors, its temperatures of decomposition were a mean 219 K from the published ones (42% of the absolute temperature; +162 K with its sign), or 120 K (23%; +40 K) if their carbon can become graphite, against 85 K for guessing their median. Many of the published ones are only upper bounds, and one is disputed. On the old cases, which are no test of the changes, it grew the metal in 19 of the 24 that did (RPBE in 4, and rev-vdW-DF2 in 2 if every adsorbate crowds every other), and wrongly in 3 of the 11 that didn't. It was off by 78 K (16%; +58 K) in 18 lowest reported temperatures of growth, against 47 K for guessing, and by 267 K (50%; +255 K) in 8 of decomposition, or 126 K (24%; +37 K) with graphite, against 86 K. Temperatures outside 50 to 650 °C count as those ends, and without graphite 9 of the 15 precursors didn't decompose below 650 °C. Most of the processes that grew the metal burn the ligands of Ru, Rh or Ir, and none confirms the model's growth from a chloride, or of a silicide or an aluminide.", "The model also missed our pass mark on published processes for Co, Cu, Ni, Pt, W and four nitrides, with no silicide or aluminide among them. They were listed beforehand, but the model was then changed after runs on closely related cycles, and a few weren't calculated. In rev-vdW-DF2 it grew the metal in 13 of 15 that did (7 if every adsorbate crowds every other, and 4 in RPBE), though two of those were only a Cu precursor's own decomposition. The count stayed at 13 until more of nitrogen's steps were added, which made it 14, but that came after these results had been seen, so the gain is no test. It grew the metal in just 2 of 12 more that had been set aside as poorer tests. It grew a conducting nitride in 2 of 10 that did, and only from 450 °C. Of 28 that gave an oxide, another nitride or nothing, it wrongly grew the conductor in 11 (4 with that crowding), and nothing in 14. With O₂ or O₃ as the only co-reactant, all 12 processes of Co, Cu, Ni and W really gave oxides, but it gave the metal in 7. It was off by a mean 122 K (23% of the absolute temperature; +89 K with its sign) in 11 lowest reported temperatures of growth, most of all on the nitrides, against 79 K for guessing their median. In 11 temperatures of decomposition, many only bounds and none on Cu or Ni, it was off by 264 K (51%; +264 K), or 135 K (26%; +84 K) with graphite, against 66 K. Those figures count as 650 °C the 2 that didn't grow below that, and the 7 that didn't decompose (1 with graphite).", "Against the tabulated enthalpies of 26 whole reactions of 12 precursors (halides, carbonyls and RuO₄), for each molecule of precursor, the mean absolute error was 1.57 eV (47% of the mean size) in rev-vdW-DF2, 1.59 (47%) in r²SCAN+rVV10, 1.94 (57%) in optB88-vdW and 1.76 (52%) in RPBE. Every one was too far uphill in every method, so the methods' spread doesn't show this error. VASP repeated three of them in all but RPBE, and was a further 0.05 to 0.36 eV uphill (2% to 13% of the error). In rev-vdW-DF2, 93 differences between them of over 0.3 eV (5.1 on average) were 15% off, and 95% had the right sign. So rev-vdW-DF2 missed our pass mark (0.5 eV and 15%). For 3 that burn two precursors' ligands, the mean absolute error was 5.53 eV (8.9% of the mean size) in rev-vdW-DF2, 4.46 (7.1%) in r²SCAN+rVV10, 5.67 (9.1%) in optB88-vdW and 4.88 (7.8%) in RPBE. So rev-vdW-DF2 missed our pass mark (the same).", "Against 15 barriers of small molecules on Ru, Rh, Ir and NiAl, derived from measurements (three are those of functionals that match molecular beams, one of them RPBE), the mean absolute error was 0.41 eV (46% of the mean size) in rev-vdW-DF2, 0.50 (55%) in r²SCAN+rVV10, 0.35 (39%) in optB88-vdW and 0.16 (18%) in RPBE. On average rev-vdW-DF2 put the 7 from the gas 0.56 eV (77%) too low, the 5 splittings on the surface 0.29 eV (31%) too low and the 3 recombinations 0.28 eV (22%) too high. In rev-vdW-DF2, 29 differences between them of over 0.2 eV (0.87 on average) were 58% off, and 86% had the right sign. So rev-vdW-DF2 missed our pass mark (0.2 eV and 25%, with differences under 50% off and 85% right in sign). RPBE met it. Trends between faces are barely tested. No measured case had a halogen, a precursor or a large ligand, or was on Mo or a silicide.", "Against 9 binding energies of H, O and small molecules on Ru, Rh and Ir, derived from measurements, the mean absolute error was 0.33 eV (29% of the mean size) in rev-vdW-DF2, 0.49 (43%) in r²SCAN+rVV10, 0.33 (29%) in optB88-vdW and 0.29 (25%) in RPBE. In rev-vdW-DF2, all of them were too strong. RPBE's error is mostly that of NH₃ and two alkanes, which it binds too weakly or not at all. In rev-vdW-DF2, 7 differences between them of over 0.2 eV (0.61 on average) were 25% off, and 100% had the right sign. So rev-vdW-DF2 missed our pass mark (0.2 eV and 25%, with differences under 50% off and 85% right in sign). Trends between faces are barely tested. No measured case had a halogen, a precursor or a large ligand, or was on Mo or a compound."], "this_network": {"fragments": 68, "steps": {"with a saddle": 92, "with no saddle on their lowest proposed path": 3, "with an estimated top": 4}, "layers": 11}, "how_steps_are_given": "Each functional's list is the reaction energy and the barrier (electronic, in eV), and log10 of the rate constant per second at 200, 300 and 400 °C. All are for the bare face, and count from reactants that lie apart, so crowding changes them. A rate is the constant times each reactant's coverage, and a landing's is for one site at its dose's pressure. The bonds and the prefactor are rev-vdW-DF2's, and the prefactor goes with the electronic barrier at 300 °C. The lists of fastest steps rank only scissions, chosen transfers and desorption, and not additions or most other reverse steps, which may be faster.", "cycle": {"simulation": "rev-vdW-DF2's at 350 °C", "outcome": "self-limited growth, with solid C favoured", "its last cycle's balance for each Ru atom, to two figures, without traces but with side reactions, which an endless supply of gas can make huge": "Ru(acac)2(CO)2(g) → Ru(s) + 2.9 C2H4(g) + 6 CO(g) + 0.82 H2(g) + 0.18 CH4(g)", "route": "One closed route along that cycle's net flows, for one unit of Ru. Others run beside it, so its net reaction needn't be the balance. On balance this route takes up no H2.", "net": {"reaction": "Ru(acac)2(CO)2(g) → Ru(s) + 3 C2H4(g) + 6 CO(g) + H2(g)", "electronic energy, and free energy at 200, 300 and 400 °C with each gas at 1 bar, in eV": {"rev-vdW-DF2": [9.16, 1.69, 0.31, -1.05], "r²SCAN+rVV10": [10.07, 2.6, 1.22, -0.14], "optB88-vdW": [8.95, 1.48, 0.1, -1.26], "RPBE": [7.13, -0.35, -1.73, -3.09]}, "agreement": "The functionals disagree on the sign at 300 °C, where they differ by up to 2.95 eV, or 351% of its mean size.", "by_other_methods": {"about": "Enthalpy at 298 K, partly from measurement. The gases and the solid's free atoms are in each method, in Gaussians, with rev-vdW-DF2's vibrations. The atoms condense by their elements' measured enthalpies of sublimation (CRC Handbook, 2000), and a compound forms from its elements in rev-vdW-DF2. It has no spin–orbit coupling, whose lowering of a heavy atom would put deposition further downhill. No rate or simulation uses it. Against the tabulated enthalpies of 12 reductions of gaseous halides and oxides by H₂, the mean absolute error was 0.46 eV (20% of the mean size) in ωB97M-V, 0.55 (23%) in ωB97M(2) and 0.35 (15%) in CCSD(T). So ωB97M-V missed our pass mark (0.5 eV and 15%). On the 26 reactions by which the slabs' methods were checked, the mean absolute error was 0.72 eV (21% of the mean size) in ωB97M-V, 0.85 (25%) in ωB97M(2) and 0.32 (9.4%) in CCSD(T). On the 3 that burn ligands, the mean absolute error was 1.68 eV (2.7% of the mean size) in ωB97M-V, 1.68 (2.7%) in ωB97M(2) and 0.32 (2.1%) in CCSD(T) (on the 1 that gave a value). No scored case had Rh or Ir.", "enthalpy_at_25_°C_eV": {"CCSD(T)": 5.9, "ωB97M-V": 5.99, "ωB97M(2)": 6.58}}}, "doses": [{"dose": "Ru(acac)2(CO)2", "sum": "Ru(acac)2(CO)2(g) → Ru(s) + 2 CHCC* + 6 CO(g) + 6 H2(g)", "steps": [{"step": "Ru(acac)2(CO)2(g) → Ru(acac)2(CO)2*", "rev-vdW-DF2": [-4.57, 0.0, 3.6, 3.6, 3.6], "r²SCAN+rVV10": [-5.49, 0.0, 3.6, 3.6, 3.6], "optB88-vdW": [-4.29, 0.0, 3.6, 3.6, 3.6], "RPBE": [-0.22, 0.0, -1.7, -2.4, -2.8]}, {"step": "Ru(acac)2(CO)2* → Ru(CH3C(O)CHC(CH2)O)(acac)(CO)2* + H*", "rev-vdW-DF2": [-0.89, 0.1, 12.3, 12.3, 12.4], "r²SCAN+rVV10": [-0.92, 0.11, 12.1, 12.2, 12.3], "optB88-vdW": [-0.88, 0.13, 11.9, 12.0, 12.1], "RPBE": [-1.42, 0.16, 11.6, 11.8, 11.9], "bonds_at_the_saddle": "C–H 1.45 Å", "log10_prefactor": 13.2}, {"step": "Ru(CH3C(O)CHC(CH2)O)(acac)(CO)2* → Ru(acac)(CO)2* + CH3C(O)CHC(CH2)O*", "rev-vdW-DF2": [-0.96, 0.51, 6.6, 7.5, 8.1], "r²SCAN+rVV10": [-0.94, 0.49, 6.8, 7.6, 8.2], "optB88-vdW": [-0.89, 0.54, 6.2, 7.1, 7.8], "RPBE": [-0.71, 1.13, 0.0, 2.0, 3.4], "bonds_at_the_saddle": "Ru–O 2.64 Å", "log10_prefactor": 11.9}, {"step": "Ru(acac)(CO)2* → Ru(acac)(CO)* + CO*", "note": "Its top isn't a converged saddle, but is held where a learned potential's was.", "rev-vdW-DF2": [-0.48, 0.05, 12.3, 12.4, 12.5], "r²SCAN+rVV10": [-0.54, 0.05, 12.3, 12.4, 12.4], "optB88-vdW": [-0.27, 0.06, 12.1, 12.3, 12.3], "RPBE": [-0.16, 0.03, 12.5, 12.6, 12.6], "log10_prefactor": 12.8}, {"step": "Ru(acac)(CO)* → Ru(acac)* + CO*", "rev-vdW-DF2": [0.08, 0.5, 7.9, 8.8, 9.5], "r²SCAN+rVV10": [0.18, 0.57, 7.1, 8.2, 8.9], "optB88-vdW": [0.0, 0.46, 8.3, 9.1, 9.7], "RPBE": [-0.01, 0.43, 8.6, 9.4, 10.0], "bonds_at_the_saddle": "Ru–O 2.93 Å", "log10_prefactor": 13.2}, {"step": "Ru(acac)* → Ru(CH3C(O)CHC(CH2)O)* + H*", "rev-vdW-DF2": [-0.56, 0.2, 11.9, 12.1, 12.2], "r²SCAN+rVV10": [-0.67, 0.14, 12.6, 12.7, 12.7], "optB88-vdW": [-0.4, 0.34, 10.5, 10.9, 11.2], "RPBE": [-0.41, 0.31, 10.8, 11.1, 11.4], "bonds_at_the_saddle": "C–H 1.49 Å", "log10_prefactor": 13.9}, {"step": "Ru(CH3C(O)CHC(CH2)O)* → Ru* + CH3C(O)CHC(CH2)O*", "rev-vdW-DF2": [-0.29, 0.74, 5.7, 7.0, 7.9], "r²SCAN+rVV10": [-0.27, 0.74, 5.7, 7.0, 7.9], "optB88-vdW": [-0.32, 0.74, 5.8, 7.1, 8.0], "RPBE": [-0.18, 0.8, 5.1, 6.5, 7.5], "bonds_at_the_saddle": "Ru–O 2.81 Å", "log10_prefactor": 13.5}, {"step": "CH3C(O)CHC(CH2)O* → CH2C(O)CHC(CH2)O* + H*", "times": "2", "rev-vdW-DF2": [-0.51, 0.26, 11.1, 11.4, 11.6], "r²SCAN+rVV10": [-0.65, 0.2, 11.8, 12.0, 12.1], "optB88-vdW": [-0.42, 0.36, 10.1, 10.6, 10.9], "RPBE": [-0.29, 0.44, 9.2, 9.8, 10.3], "bonds_at_the_saddle": "C–H 1.43 Å", "log10_prefactor": 13.7}, {"step": "CH2C(O)CHC(CH2)O* → CH2C(O)CHC(CH)O* + H*", "times": "2", "rev-vdW-DF2": [0.13, 0.85, 5.8, 7.1, 8.1], "r²SCAN+rVV10": [0.07, 0.87, 5.7, 7.0, 8.0], "optB88-vdW": [0.28, 0.98, 4.5, 6.0, 7.1], "RPBE": [0.34, 1.03, 3.9, 5.5, 6.7], "bonds_at_the_saddle": "C–H 1.60 Å", "log10_prefactor": 14.6}, {"step": "CH2C(O)CHC(CH)O* → CH2C(O)CHC(C)O* + H*", "times": "2", "rev-vdW-DF2": [-0.41, 0.46, 9.4, 10.2, 10.7], "r²SCAN+rVV10": [-0.53, 0.46, 9.4, 10.1, 10.6], "optB88-vdW": [-0.31, 0.49, 9.1, 9.9, 10.4], "RPBE": [-0.37, 0.21, 12.1, 12.3, 12.5], "bonds_at_the_saddle": "C–H 1.53 Å", "log10_prefactor": 14.2}, {"step": "CH2C(O)CHC(C)O* → CH2C(CH)O* + CCO*", "times": "2", "rev-vdW-DF2": [0.07, 1.1, 3.1, 5.1, 6.5], "r²SCAN+rVV10": [0.18, 1.29, 1.1, 3.4, 5.1], "optB88-vdW": [-0.02, 1.06, 3.5, 5.4, 6.8], "RPBE": [-0.39, 0.83, 6.0, 7.5, 8.6], "bonds_at_the_saddle": "C–C 2.11 Å", "log10_prefactor": 14.8}, {"step": "CH2C(CH)O* → CH2C(C)O* + H*", "times": "2", "rev-vdW-DF2": [-0.49, 0.4, 10.2, 10.8, 11.2], "r²SCAN+rVV10": [-0.64, 0.34, 10.8, 11.3, 11.6], "optB88-vdW": [-0.34, 0.51, 9.0, 9.8, 10.3], "RPBE": [-0.38, 0.38, 10.4, 11.0, 11.4], "bonds_at_the_saddle": "C–H 1.48 Å", "log10_prefactor": 14.3}, {"step": "CH2C(C)O* → CCO* + CH2*", "times": "2", "rev-vdW-DF2": [-0.26, 0.67, 7.8, 9.0, 9.8], "r²SCAN+rVV10": [-0.2, 0.8, 6.5, 7.8, 8.8], "optB88-vdW": [-0.26, 0.69, 7.6, 8.8, 9.6], "RPBE": [-0.56, 0.44, 10.3, 11.0, 11.5], "bonds_at_the_saddle": "C–C 1.96 Å", "log10_prefactor": 14.9}, {"step": "CCO* → CO* + C*", "times": "4", "rev-vdW-DF2": [-0.98, 0.49, 8.1, 8.9, 9.5], "r²SCAN+rVV10": [-1.14, 0.44, 8.6, 9.3, 9.8], "optB88-vdW": [-0.84, 0.61, 6.8, 7.8, 8.6], "RPBE": [-0.78, 0.59, 7.0, 8.0, 8.7], "bonds_at_the_saddle": "C–C 1.67 Å", "log10_prefactor": 13.2}, {"step": "CO* → CO(g)", "times": "6", "rev-vdW-DF2": [2.19, 2.19, -6.9, -2.9, -0.2], "r²SCAN+rVV10": [2.37, 2.37, -8.8, -4.5, -1.5], "optB88-vdW": [2.07, 2.07, -5.6, -1.8, 0.7], "RPBE": [1.63, 1.63, -0.9, 2.0, 4.0], "log10_prefactor": 16.3}, {"step": "CH2* → CH* + H*", "times": "2", "rev-vdW-DF2": [-0.92, 0.11, 12.5, 12.6, 12.7], "r²SCAN+rVV10": [-1.02, 0.1, 12.6, 12.7, 12.8], "optB88-vdW": [-0.86, 0.16, 12.0, 12.2, 12.3], "RPBE": [-0.84, 0.17, 11.9, 12.1, 12.2], "bonds_at_the_saddle": "C–H 1.45 Å", "log10_prefactor": 13.6}, {"step": "CH* + C* → CHC*", "times": "2", "rev-vdW-DF2": [1.05, 1.58, -3.8, -0.8, 1.3], "r²SCAN+rVV10": [1.2, 1.72, -5.2, -2.0, 0.2], "optB88-vdW": [0.97, 1.55, -3.5, -0.6, 1.4], "RPBE": [0.96, 1.52, -3.1, -0.3, 1.7], "bonds_at_the_saddle": "C–C 1.92 Å", "log10_prefactor": 13.1}, {"step": "CHC* + C* → CHCC*", "times": "2", "rev-vdW-DF2": [0.85, 1.76, -5.8, -2.5, -0.2], "r²SCAN+rVV10": [0.99, 1.86, -6.8, -3.3, -0.9], "optB88-vdW": [0.73, 1.76, -5.8, -2.5, -0.2], "RPBE": [0.79, 1.75, -5.6, -2.3, -0.1], "bonds_at_the_saddle": "C–C 1.82 Å", "log10_prefactor": 13.0}, {"step": "2 H* → H2*, with no saddle by assumption", "times": "6", "note": "Many starts of H2* fell apart as they relaxed on the learned potential PET-MAD, so the simulation lets it split and rejoin with no saddle, beside any path that has one. DFT didn't test that.", "reaction_energy_eV": {"rev-vdW-DF2": 0.81, "r²SCAN+rVV10": 0.92, "optB88-vdW": 0.74, "RPBE": 0.74}}, {"step": "H2* → H2(g)", "times": "6", "rev-vdW-DF2": [0.53, 0.53, 9.0, 9.9, 10.5], "r²SCAN+rVV10": [0.68, 0.68, 7.4, 8.6, 9.4], "optB88-vdW": [0.47, 0.47, 9.6, 10.4, 10.9], "RPBE": [0.32, 0.32, 11.3, 11.8, 12.1], "log10_prefactor": 14.6}, {"step": "Ru* → Ru(s)", "reaction_energy_eV": {"rev-vdW-DF2": -0.82, "r²SCAN+rVV10": -0.86, "optB88-vdW": -0.75, "RPBE": -0.7}}]}, {"dose": "H2", "sum": "2 CHCC* + 5 H2(g) → 3 C2H4(g)", "steps": [{"step": "CHCC* → CHC* + C*", "times": "2", "rev-vdW-DF2": [-0.85, 0.91, 3.7, 5.3, 6.5], "r²SCAN+rVV10": [-0.99, 0.87, 4.2, 5.7, 6.8], "optB88-vdW": [-0.73, 1.04, 2.4, 4.3, 5.6], "RPBE": [-0.79, 0.96, 3.2, 4.9, 6.1], "bonds_at_the_saddle": "C–C 1.82 Å", "log10_prefactor": 13.4}, {"step": "H2(g) → H2*", "times": "5", "rev-vdW-DF2": [-0.53, 0.0, 5.8, 5.7, 5.7], "r²SCAN+rVV10": [-0.68, 0.0, 5.8, 5.7, 5.7], "optB88-vdW": [-0.47, 0.0, 5.8, 5.7, 5.7], "RPBE": [-0.32, 0.0, 5.8, 5.7, 5.7]}, {"step": "H2* → 2 H*, with no saddle by assumption", "times": "5", "note": "Many starts of H2* fell apart as they relaxed on the learned potential PET-MAD, so the simulation lets it split and rejoin with no saddle, beside any path that has one. DFT didn't test that.", "reaction_energy_eV": {"rev-vdW-DF2": -0.81, "r²SCAN+rVV10": -0.92, "optB88-vdW": -0.74, "RPBE": -0.74}}, {"step": "CHC* + H* → C2H2*", "times": "4", "rev-vdW-DF2": [0.27, 0.83, 4.2, 5.8, 6.9], "r²SCAN+rVV10": [0.35, 0.93, 3.2, 5.0, 6.2], "optB88-vdW": [0.2, 0.78, 4.8, 6.3, 7.3], "RPBE": [0.2, 0.81, 4.5, 6.0, 7.1], "bonds_at_the_saddle": "C–H 1.49 Å", "log10_prefactor": 13.1}, {"step": "C2H2* + H* → CH2CH*", "times": "3", "rev-vdW-DF2": [0.68, 0.76, 4.7, 6.3, 7.3], "r²SCAN+rVV10": [0.77, 0.88, 3.6, 5.3, 6.4], "optB88-vdW": [0.56, 0.67, 5.8, 7.1, 8.0], "RPBE": [0.54, 0.74, 5.1, 6.5, 7.5], "bonds_at_the_saddle": "C–H 1.52 Å", "log10_prefactor": 13.0}, {"step": "CH2CH* + H* → C2H4*", "times": "3", "rev-vdW-DF2": [0.28, 0.62, 6.2, 7.4, 8.2], "r²SCAN+rVV10": [0.34, 0.69, 5.6, 6.8, 7.7], "optB88-vdW": [0.21, 0.62, 6.3, 7.4, 8.2], "RPBE": [0.24, 0.66, 5.9, 7.1, 8.0], "bonds_at_the_saddle": "C–H 1.53 Å", "log10_prefactor": 12.9}, {"step": "C2H4* → C2H4(g)", "times": "3", "rev-vdW-DF2": [1.64, 1.64, -0.6, 2.4, 4.5], "r²SCAN+rVV10": [1.9, 1.9, -3.4, 0.1, 2.6], "optB88-vdW": [1.51, 1.51, 0.8, 3.6, 5.5], "RPBE": [0.77, 0.77, 8.6, 10.1, 11.0], "log10_prefactor": 16.9}, {"step": "C2H2* → 2 CH*", "rev-vdW-DF2": [-1.2, 0.38, 9.4, 10.0, 10.5], "r²SCAN+rVV10": [-1.32, 0.38, 9.4, 10.0, 10.5], "optB88-vdW": [-1.14, 0.42, 8.9, 9.6, 10.1], "RPBE": [-1.13, 0.41, 9.0, 9.7, 10.2], "bonds_at_the_saddle": "C–C 1.82 Å", "log10_prefactor": 13.3}, {"step": "CH* + C* → CHC*", "times": "2", "values": "as above"}]}]}, "competing_reactions": {"fastest_steps_of_each_reactant_and_ligand": {"Ru(acac)2(CO)2*": [{"step": "Ru(acac)2(CO)2* → Ru(CH3C(O)CHC(CH2)O)(acac)(CO)2* + H*", "values": "as above"}, {"step": "Ru(acac)2(CO)2* → Ru(acac)2(CO)* + CO*", "rev-vdW-DF2": [-0.97, 0.15, 11.3, 11.7, 12.0], "r²SCAN+rVV10": [-0.94, 0.17, 11.0, 11.5, 11.8], "optB88-vdW": [-0.93, 0.08, 12.1, 12.3, 12.5], "RPBE": [-1.01, 0.06, 12.2, 12.4, 12.6], "bonds_at_the_saddle": "Ru–C 2.79 Å", "log10_prefactor": 13.0}, {"step": "Ru(acac)2(CO)2* → Ru(acac)(CO)2* + acac*", "rev-vdW-DF2": [-1.28, 0.17, 10.9, 11.3, 11.5], "r²SCAN+rVV10": [-1.23, 0.25, 10.1, 10.6, 10.9], "optB88-vdW": [-1.22, 0.15, 11.2, 11.5, 11.7], "RPBE": [-1.61, 0.06, 12.1, 12.2, 12.3], "bonds_at_the_saddle": "Ru–O 2.54 Å", "log10_prefactor": 12.8}, {"step": "Ru(acac)2(CO)2* → Ru(acac)2(CO)2(g)", "rev-vdW-DF2": [4.57, 4.57, -27.9, -19.1, -13.0], "r²SCAN+rVV10": [5.49, 5.49, -37.8, -27.3, -19.9], "optB88-vdW": [4.29, 4.29, -25.0, -16.7, -11.0], "RPBE": [0.22, 0.22, 13.0, 13.1, 13.1], "log10_prefactor": 21.0}], "H2*": [{"step": "H2* → 2 H*", "rev-vdW-DF2": [-0.81, 0.03, 13.0, 13.1, 13.1], "r²SCAN+rVV10": [-0.92, 0.02, 13.0, 13.1, 13.1], "optB88-vdW": [-0.74, 0.05, 12.9, 12.9, 12.9], "RPBE": [-0.74, 0.04, 13.0, 13.0, 13.0], "bonds_at_the_saddle": "H–H 1.07 Å", "log10_prefactor": 13.3}, {"step": "H2* → H2(g)", "values": "as above"}], "acac*": [{"step": "acac* → CH3C(O)CHC(CH2)O* + H*", "rev-vdW-DF2": [-0.56, 0.14, 12.3, 12.4, 12.5], "r²SCAN+rVV10": [-0.64, 0.14, 12.3, 12.4, 12.5], "optB88-vdW": [-0.55, 0.17, 11.9, 12.1, 12.3], "RPBE": [-0.52, 0.17, 12.0, 12.2, 12.3], "bonds_at_the_saddle": "C–H 1.50 Å", "log10_prefactor": 13.7}], "CO*": [{"step": "CO* → C* + O*", "rev-vdW-DF2": [-0.78, 1.51, -3.3, -0.5, 1.4], "r²SCAN+rVV10": [-0.95, 1.5, -3.2, -0.5, 1.4], "optB88-vdW": [-0.69, 1.59, -4.1, -1.3, 0.8], "RPBE": [-0.52, 1.73, -5.6, -2.5, -0.3], "bonds_at_the_saddle": "C–O 1.76 Å", "log10_prefactor": 12.7}, {"step": "CO* → CO(g)", "values": "as above"}]}, "the_precursor_alone": {"about": "One dose and purge of the precursor on the clean face at 400 °C, in rev-vdW-DF2's simulation.", "gases_given_off_less_taken_up_per_nm2": {"H2(g)": 16, "CO(g)": 15, "Ru(acac)2(CO)2(g)": -2.6, "CO2(g)": 0.17}, "left_on_each_nm2": {"CHCC*": 4.9, "C2*": 0.35, "C*": 0.14}, "one_of_its_routes": "Ru(acac)2(CO)2(g) → Ru(s) + 2 CHCC* + 6 CO(g) + 6 H2(g)", "steps": [{"step": "Ru(acac)2(CO)2(g) → Ru(acac)2(CO)2*", "values": "as above"}, {"step": "Ru(acac)2(CO)2* → Ru(CH3C(O)CHC(CH2)O)(acac)(CO)2* + H*", "values": "as above"}, {"step": "Ru(CH3C(O)CHC(CH2)O)(acac)(CO)2* → Ru(acac)(CO)2* + CH3C(O)CHC(CH2)O*", "values": "as above"}, {"step": "Ru(acac)(CO)2* → Ru(acac)(CO)* + CO*", "values": "as above"}, {"step": "Ru(acac)(CO)* → Ru(acac)* + CO*", "values": "as above"}, {"step": "Ru(acac)* → Ru(CH3C(O)CHC(CH2)O)* + H*", "values": "as above"}, {"step": "Ru(CH3C(O)CHC(CH2)O)* → Ru* + CH3C(O)CHC(CH2)O*", "values": "as above"}, {"step": "CH3C(O)CHC(CH2)O* → CH2C(O)CHC(CH2)O* + H*", "times": "2", "values": "as above"}, {"step": "CH2C(O)CHC(CH2)O* → CH2C(O)CHC(CH)O* + H*", "times": "2", "values": "as above"}, {"step": "CH2C(O)CHC(CH)O* → CH2C(O)CHC(C)O* + H*", "times": "2", "values": "as above"}, {"step": "CH2C(O)CHC(C)O* → CH2C(CH)O* + CCO*", "times": "2", "values": "as above"}, {"step": "CH2C(CH)O* → CH2C(C)O* + H*", "times": "2", "values": "as above"}, {"step": "CH2C(C)O* → CCO* + CH2*", "times": "2", "values": "as above"}, {"step": "CCO* → CO* + C*", "times": "4", "values": "as above"}, {"step": "CO* → CO(g)", "times": "6", "values": "as above"}, {"step": "CH2* → CH* + H*", "times": "2", "values": "as above"}, {"step": "CH* + C* → CHC*", "times": "2", "values": "as above"}, {"step": "CHC* + C* → CHCC*", "times": "2", "values": "as above"}, {"step": "2 H* → H2*, with no saddle by assumption", "times": "6", "values": "as above"}, {"step": "H2* → H2(g)", "times": "6", "values": "as above"}, {"step": "Ru* → Ru(s)", "values": "as above"}]}, "by_thermodynamics": {"about": "Each reactant's most favourable overall reaction by itself or with the film, whatever its rate, among the calculated solids and this network's gases, by rev-vdW-DF2's free energy at 300 °C.", "Ru(acac)2(CO)2": {"reaction": "Ru(acac)2(CO)2(g) → Ru(s) + 11/2 C(s) + 3 CO2(g) + 7/2 CH4(g)", "electronic energy, and free energy at 200, 300 and 400 °C with each gas at 1 bar, in eV": {"rev-vdW-DF2": [-3.04, -6.67, -7.35, -8.02], "r²SCAN+rVV10": [-2.85, -6.47, -7.16, -7.82], "optB88-vdW": [-2.87, -6.49, -7.18, -7.85], "RPBE": [-3.36, -6.99, -7.67, -8.34]}, "agreement": "The functionals agree on the sign at 300 °C, where they differ by up to 0.51 eV, or 7% of its mean size."}, "H2": "none"}, "decomposition_in_the_gas": {"method": "Single points in Gaussian bases in our DFT code, on PBE0-D3(BJ) structures, for the single steps that a search with the learned potential OrbMol-v2 found likeliest. Saddles have transition-state theory's rates, and bonds that break without one a ceiling, from rejoining at every collision. The rates are for 10 Pa of the vapour in 100 Pa of N2, and are forward ones alone, so less is lost where the products rejoin. Surfaces, chains and routes of several steps aren't counted, and can be far faster. Against 5 measured rates of silanes' and aluminium alkyls' eliminations at high pressure, the rates were off by a mean factor of 18.1 in ωB97M-V, 19.8 in PBE0-D3(BJ) and 86.0 in r²SCAN-D4. As free-energy barriers, in ωB97M-V, 8 differences between them of over 0.2 eV (0.68 on average) were 29% off, and 100% had the right sign. So ωB97M-V missed our pass mark (tenfold, with differences under 50% off and 85% right in sign). No transition metal's rate was checked, nor the slowing at low pressure. These rates aren't in the simulation.", "Ru(acac)2(CO)2": {"fastest_at_400_°C": "Ru(acac)2(CO)2 → Ru(acac)2(CO) + CO", "log10 of a ceiling on the calculated channels' forward rate per second at 200, 300 and 400 °C": {"ωB97M-V": [0.8, 3.8, 5.8], "PBE0-D3(BJ)": [-1.2, 2.2, 4.5], "r²SCAN-D4": [-3.8, 0.0, 2.6], "ωB97M(2)": [-1.1, 2.2, 4.6], "CCSD(T)": [-0.4, 2.8, 5.1]}}, "H2": {"fastest_at_400_°C": "H2 → 2 H", "log10 of a ceiling on the calculated channels' forward rate per second at 200, 300 and 400 °C": {"ωB97M-V": [-39.8, -31.6, -25.8], "PBE0-D3(BJ)": [-38.0, -30.1, -24.5], "r²SCAN-D4": [-39.4, -31.3, -25.6], "ωB97M(2)": [-39.8, -31.6, -25.8], "CCSD(T)": [-40.2, -31.9, -26.1]}}}}, "simulated_growth": {"about": "Simulated every 25 °C. Growth is the metal's atoms a nm² in the last cycle, and counts from 0.15. It's unlimited, as in chemical vapour deposition, if it's over 30 or if a dose of the precursor by itself still deposits over a quarter as much after 200 to 1,900 s of it, on the shared steps, which lack any traps or routes that this cycle's add. That deposit may then still be changing, by tenfold or more. What one reactant deposits otherwise is named at about that share, and etching is a net loss of the metal. Such rates assume an endless supply of gas. Self-limited growth needn't be saturated, since the cycle may clear the residues that stop a reactant by itself. A window is where growth is self-limited, the metal's share of the deposit is within 9 at.% of the film's, the precursor doesn't go on depositing with its residues, and no foreign solid is named. One is named only if it's favoured at the end of every dose (in unlimited growth, of the precursor's), among the elements and the incomplete set of compounds, nearly all binary, that were calculated. The face also has to hold over one atom a nm² of each of its foreign elements, even if only in whole ligands, so a solid may be favoured within a window too. Of several, the one that gains most for each of its atoms is named, though another may be more stable. Where the cycles swing, and no solid passes that test in all of them, one that passes it in over half of them is named. All four functionals put every checked deposition from a halide, a carbonyl or RuO4 too far uphill, by about half of its enthalpy's mean size, so a lack of growth, or etching, may be false even where they agree.", "doubt": "As the precursor lands, a ligand already lets go of much of its hold on the metal, so its binding includes that, and its first barriers aren't those of the whole molecule. Whether a search finds such a form is partly chance, and can make similar precursors' binding differ by over 2 eV. The precursor's carbon has no sink in the model's main runs, so any that stays shuts the face, and limits the growth by assumption. A lack of deposition by the precursor alone, or a window's upper end, is therefore no sign that it's stable. In the other limit, if its carbon can also become graphite with no barrier, which may be too easy, the precursor alone first goes on depositing at 150 °C in rev-vdW-DF2. Only bare C atoms and chains become graphite, so any other fragments can jam the face, and delay that by over 100 K.", "rev-vdW-DF2": {"outcomes": {"50 to 125 °C": "no growth of Ru, with solid C favoured", "150 to 175 °C": "no growth of Ru", "200 to 275 °C": "no growth of Ru, with solid C favoured", "300 to 650 °C": "self-limited growth, with solid C favoured"}, "°C": [100, 150, 200, 250, 300, 350, 400], "Ru in a cycle": [0, 0, 0, 0.0088, 0.23, 0.47, 0.47], "Ru from the precursor alone, with no sink for its carbon": [0, 0, 0.011, 0, 0, 0, 0], "Ru from the precursor alone, if its residues can form solids, and its carbon graphite, with no barrier": [0.0051, 1.1, 3.8, 66, 1000, 5700, 28000], "still_changing_in_the_last_cycle": "150 °C", "C left in broken ligands by its first dose": [14, 19, 19, 17, 16, 16, 16], "at_275_°C_where_the_cycles_give_no_growth": {"left_on_each_nm2": {"CHCC*": 5.1, "C*": 0.17}, "most_limiting_step": "CHC* + C* → CHCC*, in the dose and purge of Ru(acac)2(CO)2. Its barrier on the bare face is 1.76 eV. Made ten times faster both ways, it raises the growth a few cycles later from 0.049 to 0.31, the most of 22 tried that pile up no residue. Over the last 20 of 200 more cycles the mean growth is 0.31 with that haste, and 0.049 without."}}, "r²SCAN+rVV10": {"outcomes": {"50 to 150 °C": "no growth of Ru, with solid C favoured", "175 to 200 °C": "no growth of Ru", "225 to 275 °C": "no growth of Ru, with solid C favoured", "300 to 650 °C": "self-limited growth, with solid C favoured"}, "°C": [100, 150, 200, 250, 300, 350, 400], "Ru in a cycle": [0, 0.014, 0, 0.02, 0.21, 0.91, 0.99], "Ru from the precursor alone, with no sink for its carbon": [0, 0, 0, 0, 0, 0, 0], "Ru from the precursor alone, if its residues can form solids, and its carbon graphite, with no barrier": [0, 0.086, 2.6, 11, 190, 2000, 11000], "C left in broken ligands by its first dose": [13, 19, 19, 18, 15, 16, 16], "at_275_°C_where_the_cycles_give_no_growth": {"left_on_each_nm2": {"CHCC*": 5.0, "H*": 0.38, "C*": 0.21}, "most_limiting_step": "CHC* + C* → CHCC*, in the dose and purge of Ru(acac)2(CO)2. Its barrier on the bare face is 1.86 eV. Made ten times faster both ways, it raises the growth a few cycles later from 0.054 to 0.35, the most of 24 tried that pile up no residue. Over the last 20 of 200 more cycles the mean growth is 0.35 with that haste, and 0.054 without."}}, "optB88-vdW": {"outcomes": {"50 to 150 °C": "no growth of Ru, with solid C favoured", "175 to 200 °C": "no growth of Ru", "225 to 300 °C": "no growth of Ru, with solid C favoured", "325 to 650 °C": "self-limited growth, with solid C favoured"}, "°C": [100, 150, 200, 250, 300, 350, 400], "Ru in a cycle": [0, 0, 0, 0.011, 0.058, 0.36, 0.46], "Ru from the precursor alone, with no sink for its carbon": [0, 0, 0.011, 0, 0, 0, 0], "Ru from the precursor alone, if its residues can form solids, and its carbon graphite, with no barrier": [0.0068, 1.5, 2.7, 20, 570, 2400, 12000], "still_changing_in_the_last_cycle": "150 °C", "C left in broken ligands by its first dose": [13, 18, 19, 16, 16, 16, 16], "at_300_°C_where_the_cycles_give_no_growth": {"left_on_each_nm2": {"CHCC*": 5.1, "C*": 0.18}, "most_limiting_step": "CHC* + C* → CHCC*, in the dose and purge of Ru(acac)2(CO)2. Its barrier on the bare face is 1.76 eV. Made ten times faster both ways, it raises the growth a few cycles later from 0.058 to 0.27, the most of 24 tried that pile up no residue. Over the last 20 of 200 more cycles the mean growth is 0.27 with that haste, and 0.058 without."}}, "RPBE": {"outcomes": {"50 to 650 °C": "no growth of Ru"}, "°C": [100, 150, 200, 250, 300, 350, 400], "Ru in a cycle": [0, 0, 0, 0, 0, 0, 0], "Ru from the precursor alone, with no sink for its carbon": [0, 0, 0, 0, 0, 0, 0], "Ru from the precursor alone, if its residues can form solids, and its carbon graphite, with no barrier": [0, 0, 0, 0, 0, 0, 0], "C left in broken ligands by its first dose": [0.86, 0.71, 0.56, 0.35, 0.21, 0.14, 0.094], "at_400_°C_where_the_cycles_give_no_growth": {"left_on_each_nm2": {"C*": 1.3}, "most_limiting_step": "The face is still slowly filling with C, of which the doses remove less than they bring."}}, "rev-vdW-DF2, if every adsorbate crowds every other": {"50 to 150 °C": "no growth of Ru, with solid C favoured", "175 °C": "no growth of Ru", "200 to 600 °C": "no growth of Ru, with solid C favoured", "625 to 650 °C": "self-limited growth, with solid C favoured"}}, "one_simulated_cycle": {"about": "Cycle 4 of rev-vdW-DF2's simulation at 350 °C, on each nm². Only the largest amounts are given.", "doses": [{"dose": "Ru(acac)2(CO)2", "gases_given_off_less_taken_up": {"CO(g)": 2.8, "H2(g)": 2.6, "Ru(acac)2(CO)2(g)": -0.47}, "left_after_its_purge": {"CHCC*": 5.1, "C2*": 0.12, "C*": 0.057}}, {"dose": "H2", "gases_given_off_less_taken_up": {"H2(g)": -2.2, "C2H4(g)": 1.4, "CH4(g)": 0.086}, "left_after_its_purge": {"CHCC*": 3.7, "C*": 1.5, "C2*": 0.11}}]}, "simulated_window_up_to_400_°C": {"rev-vdW-DF2": "none", "r²SCAN+rVV10": "none", "optB88-vdW": "none", "RPBE": "none", "agreement": "No functional has one.", "rev-vdW-DF2, if every adsorbate crowds every other": "none", "self-limited growth, without the window's other conditions": {"rev-vdW-DF2": "300 to 400 °C", "r²SCAN+rVV10": "300 to 400 °C", "optB88-vdW": "325 to 400 °C", "RPBE": "none"}}}